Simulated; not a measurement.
{"formula": "Eu2RhSbO7", "space_group": "Imma", "property": "Mössbauer parameters", "of": {"nucleus": "151Eu"}, "method": {"name": "r²SCAN", "program": "dft", "known_error": "In our tests its isomer shifts missed 26 measured ones by 1.3 mm/s on average, of a range of 14."}, "notes": ["The parameters are for atoms at rest. Velocities are for the γ ray of 21.54 keV. The coupling is eQVzz, for the ground level's tabulated quadrupole moment Q of +903 mb (Stone, IAEA, INDC(NDS)-0833, 2021). A site's number counts its element's sites in the structure's order.", "The isomer shift is against EuF₃, from the density at the nucleus by a straight line that is fitted to the measured shifts of 26 sites. It spreads the shifts of Eu(II) about half as widely again as they are measured. For Eu(III) it has held only in oxides and a fluoride. Beside Cl and Br, r²SCAN left that ion partly divalent, and its shift 4 mm/s too low. We haven't compared this nucleus's calculated couplings with measured ones.", "Spin–orbit coupling is left out, which can move the gradients at and beside Eu and Sb. In our tests it moved some heavy elements' by next to nothing, and Bi's in Bi₂Se₃ by over half.", "The gradients are those of the magnetic state, whose order, uneven filling of the orbitals or slight distortion can give a site a gradient or an asymmetry that the structure's symmetry forbids.", "In a metal, Eu that is really trivalent or of intermediate valence can come out too nearly divalent, with a shift that is several mm/s too low.", "The remaining notes are on the crystal's structure and ground state.", "r²SCAN can make the volume of a compound of divalent Eu 5% too small. It also binds trivalent Eu too weakly, by about 0.6 eV for each Eu atom beyond its usual error, in our test against measurement.", "r²SCAN can choose the wrong magnetic order in a metal."], "caution": "The crystal's structure or ground state is in some doubt; see the notes after the results.", "values": {"sites": {"Eu1": {"isomer_shift_mm_per_s": -1.3, "quadrupole_coupling_mm_per_s": null}, "Eu2": {"isomer_shift_mm_per_s": -1.7, "quadrupole_coupling_mm_per_s": null}}, "mean_isomer_shift_mm_per_s": -1.5}, "structure": {"cell": {"a": 7.277, "b": 7.416, "c": 10.355}, "sites": [["Eu", "4a", 0, 0, 0], ["Eu", "4c", 0.25, 0.25, 0.25], ["Rh", "4d", 0.25, 0.25, 0.75], ["Sb", "4b", 0, 0, 0.5], ["O", "4e", 0, 0.25, 0.125], ["O", "4e", 0, 0.25, 0.4255], ["O", "4e", 0, 0.25, 0.833], ["O", "16j", 0.2023, 0.0405, 0.6248]], "relaxed_in": "r²SCAN", "starting_structure": "a guess, made by putting other elements into another crystal's structure, and relaxing or resizing it with learned potentials"}, "ground_state": {"method": "r²SCAN", "program": "dft", "energy_above_hull_meV_per_atom": 0, "magnetic_order": "ferromagnetic"}, "notes_on_the_results": {"notes": ["At Eu1 the calculation gives a quadrupole coupling eQVzz of −20.36 mm/s, from Vzz = −16.2 towards a neighbouring O and η = 0.18, with Vzz in 10²¹ V/m².", "At Eu2 the calculation gives a quadrupole coupling eQVzz of −22.55 mm/s, from Vzz = −17.9 towards a neighbouring O and η = 0.31, with Vzz in 10²¹ V/m².", "No quadrupole coupling is given as a value, since the f shell isn't half full, and this calculation can't be relied on for which of its orbitals are filled.", "No hyperfine field is given, since in our tests at Eu and Gd its contact part was 3 to 8 times the whole measured field.", "The remaining notes are on the crystal's structure and ground state.", "Its Eu has a moment of about 6 μB, which marks it as trivalent, or nearly so. The real trivalent ion has no moment in its ground state, since its orbital moment, which is left out here, cancels its spin. r²SCAN also puts its one empty majority-spin 4f level at or just above the Fermi level, which closes any real gap or makes it far too narrow.", "r²SCAN puts europium's filled 4f states too high, which often closes a gap, and then makes its magnetic order unreliable. In that functional the crystal's electrons nearly fill whole bands, so the real one may well be a semiconductor."]}, "run_times": {"this_property": ["r²SCAN single point with electric field gradients, 2 runs (22 atoms, spin-polarised): 3.4 min (7×7×7 k-mesh) and 6.7 min (9×9×9 k-mesh) on 16 vCPUs (Intel Xeon)."]}}